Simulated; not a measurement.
{"material": "amorphous Zr₅₁Hf₄₉ oxynitride with 34% N", "family": "amorphous high-κ oxides", "design": {"base": "Hf", "second": "Zr", "second_percent": 51, "third": null, "third_percent": 0, "fourth": null, "fourth_percent": 0, "nitrogen": 34}, "nominal_atomic_percent": {"Hf": 18.09, "N": 21.45, "O": 41.64, "Zr": 18.82}, "method": "One cell of this glass, which learned potentials quenched from the melt and DFT then relaxed. One cell's values scatter about the glass's. Springs kept the hot anions from pairing. So fast a quench leaves more disorder than a real glass has, and the composition may really crystallise or unmix. VASP then calculated the cells in r²SCAN+rVV10 at one k-point, without spin. A cell counts as relaxed if no force is over 0.15 eV/Å. A learned potential proposes how the ions follow a strain or a field, and directions in which it slides are pinned. That can leave one cell's modulus a fifth too high. The moduli are Voigt's averages, an upper bound. Neighbours are counted within 1.32 times the cation's usual distance to its three nearest anions, and their means are over the cations. The mean bond length averages each kind of bond's median. The formation energy is from the elements' crystals and molecules, whose runs had their own cutoff and k-meshes, with no correction. The electrons' responses are plain r²SCAN's. The spectrum is of independent electrons on a finer mesh, with the empty bands raised by HSE06's shift. Tauc's line is fitted where α is 30,000 to 200,000 per cm, and no gap is given where it ends well below the cells' lowest transitions. The index is at 633 nm, from ε∞ in a finite field, with that spectrum's dispersion.", "check_against_measurements": {"summary": "Against measurements on dense films and bulk glasses of oxides and oxynitrides, this method's mean error, and its root-mean-square error in a change, were: density 1% low and 5% (45 cases); Young's modulus 18% low and 21% (29 cases); index 1% high and 3% (34 cases); dielectric constant κ 3% low and 37% (76 cases); Tauc gap 13% low and 23% (31 cases, and 1 with no value). Over amorphous materials of all sorts, they were 1% high and 2% for 50 bond lengths, and 1% high and 13% for 53 coordination numbers. No formation energy or thermal conductivity was compared.", "properties": {"density": {"bar": "met", "least_change_taken_as_resolved": "12%"}, "Young's modulus": {"bar": "missed, with an error in a change of 21% (23% among films), against a bar of 11% and 64% for predicting no change", "least_change_taken_as_resolved": "26%"}, "refractive index": {"bar": "missed, with an error in a change of 4.1% among films, against a bar of 3.5% and 19% for predicting no change", "least_change_taken_as_resolved": "7%"}, "dielectric constant κ": {"bar": "missed, with an error in a change of 37% (45% among films), against a bar of 15% and 90% for predicting no change", "least_change_taken_as_resolved": "57%"}, "Tauc gap": {"bar": "missed, with an error in a change of 23%, against a bar of 9% and 39% for predicting no change", "least_change_taken_as_resolved": "26%"}, "mean bond length": {"bar": "missed, with an error in a change of 2.7% among films, against a bar of 2% and 22% for predicting no change", "least_change_taken_as_resolved": "4%"}, "mean coordination number": {"bar": "missed, with an error in a change of 13% (15% among films), against a bar of 10% and 69% for predicting no change", "least_change_taken_as_resolved": "17%"}}}, "known_limit": "In the comparison with measurements, five of nine films with much La or Zr had a calculated κ of 1.6 to 1.8 times the measured one, though two of LaLuO₃ had a third too little. So a rise in κ that comes from adding either may not be real.", "atoms_in_the_cell": {"Hf": 19, "N": 22, "O": 43, "Zr": 19}, "density_g_per_cm3": 7.961, "youngs_modulus_gpa": 155.017, "mean_coordination": 6.263, "mean_bond_length_angstrom": 2.152, "formation_energy_ev_per_atom": -2.999, "static_dielectric_constant": 25.718, "refractive_index": 2.454, "tauc_gap_ev": 3.439, "bulk_modulus_gpa": 144.858, "shear_modulus_gpa": 58.646, "electronic_dielectric_constant": 5.682, "hse06_gap_between_levels_at_gamma_ev": 3.48, "failures": [], "structure_from_the_learned_potential": {"cubic_cell_side_angstrom": 10.844, "positions_angstrom": {"Hf": [[10.793, 1.792, 7.809], [10.299, 9.057, 5.763], [5.728, 4.235, 8.181], [2.766, 9.451, 6.905], [7.371, 2.251, 2.909], [3.065, 6.844, 9.861], [5.518, 8.873, 9.068], [0.404, 9.952, 9.515], [10.727, 4.992, 10.493], [0.58, 7.731, 1.364], [9.298, 1.817, 0.253], [5.659, 7.795, 2.075], [6.552, 0.115, 0.371], [4.244, 0.617, 3.226], [7.928, 6.883, 7.95], [8.196, 9.766, 2.98], [2.702, 5.299, 2.407], [0.884, 0.239, 2.913], [10.765, 3.238, 2.965]], "N": [[6.282, 3.922, 2.133], [1.371, 5.72, 9.192], [4.348, 6.347, 3.147], [3.606, 8.003, 8.248], [5.632, 1.298, 1.882], [7.087, 9.141, 1.213], [4.673, 10.589, 10.238], [6.759, 3.151, 4.846], [2.205, 0.571, 7.346], [0.198, 1.534, 1.458], [7.251, 1.894, 10.48], [5.846, 2.237, 8.027], [9.019, 2.412, 7.03], [9.895, 0.734, 9.377], [7.108, 0.407, 6.578], [2.052, 5.874, 6.562], [1.565, 9.302, 2.144], [9.756, 6.098, 1.082], [6.997, 7.368, 9.635], [7.236, 6.454, 1.795], [1.433, 6.846, 3.223], [9.894, 4.805, 4.002]], "O": [[7.291, 0.491, 3.966], [1.829, 8.512, 10.43], [6.111, 4.399, 10.197], [8.372, 0.585, 1.676], [4.469, 7.931, 0.153], [10.426, 0.147, 6.558], [3.632, 2.82, 7.049], [10.165, 8.813, 10.72], [3.999, 2.272, 4.438], [7.117, 10.206, 9.267], [1.054, 3.122, 6.6], [3.648, 2.599, 9.948], [0.87, 4.004, 1.188], [2.477, 10.81, 4.307], [3.401, 3.567, 1.452], [4.967, 0.019, 5.02], [3.995, 5.332, 8.569], [10.11, 5.442, 6.627], [1.929, 0.304, 10.178], [1.676, 4.254, 3.802], [3.998, 8.348, 5.504], [1.462, 8.708, 5.404], [9.419, 8.12, 7.337], [8.358, 9.414, 5.214], [10.092, 7.331, 4.742], [6.549, 8.591, 3.754], [4.209, 9.419, 2.466], [10.09, 10.443, 3.915], [9.509, 8.31, 2.342], [7.449, 4.969, 7.472], [8.856, 3.283, 1.831], [2.094, 6.343, 0.791], [0.863, 1.891, 4.152], [6.315, 7.999, 7.133], [7.543, 5.803, 4.681], [9.241, 3.736, 10.221], [4.705, 10.253, 7.53], [2.823, 0.854, 1.714], [9.584, 6.338, 9.207], [0.927, 8.845, 7.874], [5.128, 5.086, 6.099], [9.154, 2.408, 4.192], [0.995, 3.007, 9.327]], "Zr": [[0.691, 5.756, 4.885], [5.184, 2.935, 0.63], [5.883, 4.961, 4.033], [3.899, 1.05, 8.62], [3.971, 6.622, 6.651], [2.688, 8.396, 3.732], [8.938, 6.472, 3.224], [0.237, 6.758, 7.836], [3.141, 9.822, 0.582], [1.924, 2.316, 0.421], [8.677, 4.103, 5.666], [8.374, 7.765, 0.292], [8.803, 0.842, 5.46], [7.698, 4.696, 0.717], [5.63, 1.825, 5.936], [2.227, 4.168, 7.952], [7.667, 1.193, 8.453], [6.298, 9.491, 5.691], [2.334, 1.821, 5.578]]}}, "structure_relaxed_by_dft": {"cubic_cell_side_angstrom": 10.848, "positions_angstrom": {"Hf": [[10.797, 1.775, 7.797], [10.277, 9.073, 5.736], [5.772, 4.272, 8.194], [2.758, 9.456, 6.903], [7.378, 2.25, 2.911], [3.077, 6.835, 9.865], [5.543, 8.861, 9.078], [0.418, 9.955, 9.537], [10.754, 4.994, 10.478], [0.581, 7.721, 1.367], [9.302, 1.81, 0.252], [5.656, 7.794, 2.08], [6.559, 0.117, 0.376], [4.242, 0.611, 3.218], [7.974, 6.889, 7.941], [8.18, 9.773, 2.988], [2.684, 5.292, 2.405], [0.877, 0.238, 2.913], [10.745, 3.246, 2.957]], "N": [[6.306, 3.918, 2.131], [1.398, 5.71, 9.173], [4.346, 6.334, 3.155], [3.616, 8.004, 8.259], [5.628, 1.306, 1.877], [7.08, 9.141, 1.218], [4.676, 10.577, 10.247], [6.758, 3.137, 4.844], [2.184, 0.567, 7.363], [0.198, 1.526, 1.449], [7.251, 1.912, 10.485], [5.852, 2.285, 8.032], [9.023, 2.401, 7.025], [9.904, 0.729, 9.373], [7.076, 0.422, 6.584], [2.061, 5.884, 6.556], [1.571, 9.301, 2.142], [9.761, 6.101, 1.074], [7.021, 7.356, 9.634], [7.241, 6.462, 1.787], [1.433, 6.845, 3.225], [9.884, 4.812, 4.004]], "O": [[7.273, 0.485, 3.966], [1.834, 8.507, 10.445], [6.13, 4.416, 10.212], [8.367, 0.574, 1.669], [4.475, 7.917, 0.165], [10.433, 0.16, 6.529], [3.641, 2.758, 7.006], [10.176, 8.826, 10.745], [3.975, 2.287, 4.401], [7.12, 10.216, 9.283], [1.057, 3.126, 6.617], [3.648, 2.612, 9.937], [0.872, 4.011, 1.206], [2.478, 10.801, 4.318], [3.404, 3.58, 1.438], [4.954, 0.046, 5.03], [4.004, 5.329, 8.571], [10.123, 5.449, 6.623], [1.958, 0.304, 10.183], [1.666, 4.249, 3.806], [4.01, 8.357, 5.51], [1.445, 8.711, 5.409], [9.451, 8.137, 7.34], [8.343, 9.444, 5.233], [10.095, 7.334, 4.752], [6.557, 8.578, 3.759], [4.213, 9.422, 2.485], [10.079, 10.449, 3.908], [9.503, 8.315, 2.361], [7.493, 4.976, 7.457], [8.861, 3.269, 1.826], [2.075, 6.324, 0.776], [0.842, 1.892, 4.138], [6.347, 8.007, 7.15], [7.528, 5.797, 4.677], [9.259, 3.738, 10.239], [4.696, 10.252, 7.543], [2.807, 0.856, 1.737], [9.627, 6.336, 9.196], [0.952, 8.859, 7.903], [5.144, 5.067, 6.127], [9.149, 2.416, 4.185], [1.003, 3.019, 9.35]], "Zr": [[0.695, 5.744, 4.881], [5.193, 2.946, 0.624], [5.862, 4.95, 4.036], [3.876, 1.022, 8.645], [3.979, 6.62, 6.656], [2.674, 8.412, 3.747], [8.924, 6.489, 3.237], [0.281, 6.773, 7.819], [3.14, 9.814, 0.592], [1.926, 2.326, 0.426], [8.675, 4.118, 5.677], [8.381, 7.783, 0.299], [8.782, 0.855, 5.457], [7.717, 4.699, 0.714], [5.573, 1.869, 5.938], [2.25, 4.137, 7.978], [7.652, 1.208, 8.445], [6.276, 9.51, 5.704], [2.318, 1.815, 5.562]]}}, "run_times": ["melt and quench on the learned potential PET-MAD-S 1.6 (with VASP's single points, to correct its pressure), 6 runs (100 to 103 atoms): 7,999 to 10,349 s each on 4 vCPUs (AMD EPYC).", "r²SCAN+rVV10 relaxation in VASP, 6 runs (100 to 103 atoms): 261 to 1,114 s each on 16 vCPUs (AMD EPYC, Intel Xeon).", "r²SCAN response to a field in VASP, 4 runs (100 to 103 atoms): 880 to 1,210 s each on 16 vCPUs (AMD EPYC, Intel Xeon).", "r²SCAN+rVV10 force constants in VASP, 4 runs (100 to 103 atoms): 297 to 1,273 s each on 16 vCPUs (AMD EPYC, Intel Xeon).", "r²SCAN+rVV10 elastic constants in VASP, 6 runs (100 to 103 atoms): 571 to 1,636 s each on 16 vCPUs (AMD EPYC, Intel Xeon).", "HSE06 levels in VASP, 4 runs (100 to 103 atoms): 166 to 353 s each on 16 vCPUs (AMD EPYC, Intel Xeon).", "r²SCAN optical spectrum in VASP, 4 runs (100 to 103 atoms): 492 to 843 s each on 16 vCPUs (AMD EPYC, Intel Xeon)."]}